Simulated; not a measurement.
{"formula": "Y2Zn17", "space_group": "P6_3/mmc", "property": "relaxed structure and formation energy", "method": {"name": "r²SCAN", "program": "dft", "known_error": "On alloys and other crystals with few anions or none in our tests, it missed measured formation enthalpies by 0.05 eV per atom and volumes by 1.5% on average. Its competing phases and elements may have used any of our builds. Put on one zero, their energies agreed within 0.13 meV per atom in nine of ten, but about one magnetic run in fifty ended in another state."}, "notes": ["A learned potential took the relaxation's first steps, and DFT finished it. No distortion of lower symmetry was looked for, except any that an order of spins or orbitals brings, so the crystal may be unstable against one.", "The hull is built from a list of measured and predicted phases of these elements, in the same method. Most of those were relaxed by a learned potential and then loosely by DFT, which in a few left the potential's cell as it was.", "In our tests the cohesive energies of 22 transition metals missed by 0.4 eV per atom on average, and a compound carries its elements' errors in proportion.", "The states at the Fermi level are averaged over about 0.1 eV.", "A label such as Y1 counts that element's sites, in the structure's order.", "The formation energy is relative to hcp Y (ferromagnetic in r²SCAN, unlike the real metal; the moments lower that metal by about 40 meV per Y atom) and hcp Zn."], "values": {"formation_energy_eV_per_atom": -0.281, "energy_above_hull_meV_per_atom": 0, "cohesive_energy_eV_per_atom": 2.03, "band_gap_eV": 0.0, "states_at_fermi_level_per_eV_per_atom": 0.23, "unenhanced_sommerfeld_coefficient_mJ_per_K2_per_mol_of_atoms": 0.55, "density_g_per_cm3": 7.29, "volume_Å3_per_atom": 15.45, "magnetic_order": "none", "dimensions_of_bonding": 3, "is_polar": false, "nearest_neighbours_Å": {"Zn–Zn": 2.51, "Y–Zn": 3.04}, "neighbours": {"Y1": "18 Zn (6 at 3.11, 6 at 3.19 and 6 at 3.41 Å)", "Y2": "20 Zn at 3.04 to 3.35 Å", "Zn1": "13 Zn at 2.56 to 2.92 Å and 1 Y at 3.04 Å", "Zn2": "10 Zn (4 at 2.56, 4 at 2.60 and 2 at 2.70 Å) and 2 Y at 3.35 Å [icosahedron]", "Zn3": "10 Zn at 2.56 to 2.92 Å and 2 Y at 3.11 and 3.16 Å", "Zn4": "9 Zn at 2.51 to 2.83 Å and 3 Y (1 at 3.19, 1 at 3.29 and 1 at 3.41 Å) [distorted icosahedron]"}, "lowest_mixture_of_other_formulas": [{"formula": "Y3Zn22", "space_group": "I4_1/amd", "share_of_atoms": 0.598, "formation_energy_eV_per_atom": -0.3, "structure_is_by_analogy": true}, {"formula": "YZn11", "space_group": "I4_1/amd", "share_of_atoms": 0.402, "formation_energy_eV_per_atom": -0.232, "structure_is_by_analogy": true}], "energy_above_that_mixture_meV_per_atom": -9}, "measured": ["Measured on Y2Zn17 (R-3m): formation enthalpy -533 kJ/mol (298 K, Zn vapour pressure).", "Measured on Y2Zn17 (R-3m): formation enthalpy -533 kJ/mol, or -0.291 eV/atom (298 K, Zn vapour pressure).", "Measured on Y2Zn17 (R-3m): volume 16.07 Å³/atom (diffraction)."], "structure": {"cell": {"a": 8.859, "c": 8.637}, "sites": [["Y", "2b", 0, 0, 0.25], ["Y", "2c", "1/3", "2/3", 0.25], ["Zn", "4f", "1/3", "2/3", 0.6016], ["Zn", "6g", 0.5, 0, 0], ["Zn", "12j", 0.369, 0.0397, 0.25], ["Zn", "12k", 0.1623, 0.3246, 0.0197]], "relaxed_in": "r²SCAN", "before_relaxation": {"source": "a calculated one from the Materials Project", "space_group": "P6_3/mmc", "cell": {"a": 9.026, "c": 8.697}, "sites": [["Y", "2b", 0, 0, 0.25], ["Y", "2c", "1/3", "2/3", 0.25], ["Zn", "4f", "1/3", "2/3", 0.5982], ["Zn", "6g", 0.5, 0, 0], ["Zn", "12j", 0.365, 0.036, 0.25], ["Zn", "12k", 0.1617, 0.3234, 0.0194]]}}, "notes_on_the_results": {"notes": ["Another structure of this formula, a measured one (COD 1522899) in space group R-3m, lies 2 meV per atom below the crystal, which counts as a tie, and has nearly the same volume.", "The relaxed crystal is itself among the listed phases, one from the Materials Project, and the Materials Project or the COD lists a sample in its space group.", "No lower state came from starting with parallel or opposed spins."]}, "run_times": {"relaxation_and_ground_state": ["The learned potential PET-MAD, first guess at the structure, which DFT may not use (38 atoms): 11 s on 4 vCPUs (Intel Xeon).", "r²SCAN single point, 2 runs (38 atoms): 36 s (4×4×4 k-mesh, light settings) and 46 s (3×3×3 k-mesh, spin-polarised) on 4 vCPUs (Intel Xeon).", "r²SCAN single point, 9 runs: from 21 s (38 atoms, 4×4×4 k-mesh, spin-polarised, light settings) to 80 s (76 atoms, 32 k-points, spin-polarised, light settings) on 16 vCPUs (Intel Xeon), summing to 6.0 min.", "r²SCAN relaxation (38 atoms, 5×5×5 k-mesh, 4 steps): 25 s on 16 vCPUs (Intel Xeon).", "r²SCAN single point with band energies (38 atoms, 5×5×5 k-mesh, bands at 58 k-points): 58 s on 16 vCPUs (Intel Xeon).", "Together these used 2.1 vCPU-hours."]}}